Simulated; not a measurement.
{"material": "HfO2 with Ce on 18.8% of the cation sites, stress-free", "series": ["Fluorite oxides with 6 Ce on cation sites, in a cell of 32 formula units, stress-free: the host changes", "HfO2 with 6 X on cation sites, in a cell of 32 formula units, stress-free: the element X changes", "HfO2 with n Ce on cation sites, in a cell of 32 formula units, stress-free: the number n changes"], "method": "Plane-wave PAW DFT in our DFT code, with static nuclei, in a neutral periodic cell of 32 formula units, Hf26Ce6O64. Structures were searched with the learned potential PET-MAD, which also proposed the steps, and relaxed on r²SCAN+rVV10's forces at the k-point (¼, ¼, ¼). Values in r²SCAN, PBEsol and LDA are each relaxed again in that functional, on its own lattice, and HSE06's are single points on the r²SCAN+rVV10 structures. Energies, gaps and charges are taken on four k-points that include Γ, after a search for lower electronic states, which also tries spin in the main method, and in the others if the gap is narrow. A gap is between the last filled and the first empty level there, a defect's included. The smooth cutoff is centred at 570 eV, or 510 eV in HSE06. The cell's edges are free and its angles held, but for the monoclinic phase's own. The polar phase's long axis is a, its polar and spacer layers alternate along b, and its polar axis is c. Space groups are those of the pure oxides. Each phase was tested for a plateau by relaxing its atoms further, towards 0.001 eV/Å, and then its cell if they moved, and any fall of over 0.5 meV per formula unit was kept. The cations are in one fixed quasi-random arrangement. Coordinations are Hoppe's effective ones, with their weighted bond lengths. The search for the tetragonal phase leans against forms in which Hf and Zr lose their eighth bond, and of two searches for a sevenfold phase, one that keeps it whole is preferred to one that half collapses. Two cells' levels are lined up by the mean electrostatic potential at their O atoms. There is no vibrational, surface or interface energy.", "known_errors": ["The checks against measurements give mean differences, for r²SCAN+rVV10 unless another method is named. Our marks were set beforehand. A value's is in brackets, and changes between compositions or stresses have to be within 50% of their size, with 80% going the right way.", "The polar phase's lattice constants, against measured ones of HfO2 with Ce, Y or Zr and of ZrO2: 0.6% off on 16 values (mark 1%). This met our marks.", "The HSE06 gap, against a film of Hf0.5Zr0.5O2: 6% too high on 1 value (mark 10%). This met our marks.", "The tetragonal phase's energy over the monoclinic's at 0 K, against the heats of that change in hot HfO2 and ZrO2: 28% too high on 2 values (mark 30%); the change is 98% off. This missed our marks.", "Whether the dopants with which one lab found a high remanent polarisation (Y, La, Sr, Ba, Nd, Sm and Er) favour polar over monoclinic HfO2, at 6.25%, more than those with a low one (Al, Ga, In, Mg, Co and Ni): 42 of 42 pairs go the right way. This met our marks. The order within either group wasn't tested.", "Which way HfO2's phases move with more Y, Sr, Ba, Mg or Ce, against experiment: 5 of 6 go the right way. This met our marks. The wrong one is Mg's.", "Other dopants weren't checked, nor the effects of vacancies or strain.", "VASP's r²SCAN+rVV10 differs by 6% on 23 energies (of 36 meV per formula unit on average).", "In undoped crystals, on 33 energies (of 47 meV per formula unit on average), the differences from the RPA are 6% for r²SCAN+rVV10, 33% for r²SCAN, 13% for PBEsol, 35% for LDA and 50% for HSE06.", "A doped cell's stress-free phases are searched twice, the second time harder. So a lower form may remain.", "Another quasi-random arrangement of the dopants changed 84 energies between phases by 24% on average, and 28 meV per formula unit at most."], "doubts": ["Some of these results are doubtful; see the notes after them."], "energy_over_the_polar_phase_meV_per_formula_unit": {"antipolar orthorhombic (Pbca)": {"r²SCAN+rVV10": -6.2, "r²SCAN": -2.8, "PBEsol": -3.4, "LDA": -4.6, "HSE06": -0.2, "methods_agree_on_the_sign": "too close to tell"}, "tetragonal (P4₂/nmc)": {"r²SCAN+rVV10": 16.7, "r²SCAN": 19.4, "PBEsol": 13.2, "LDA": 6.3, "HSE06": 23.0, "methods_agree_on_the_sign": "yes"}}, "lowest_of_these": {"r²SCAN+rVV10": "antipolar", "r²SCAN": "antipolar", "PBEsol": "antipolar", "LDA": "antipolar", "HSE06": "antipolar or polar (within 2 meV)", "note": "In r²SCAN+rVV10 a cell that isn't counted as its phase lies lower still: the monoclinic start's end."}, "r²SCAN+rVV10_over_the_polar_phase_in_two_other_quasi_random_arrangements_searched_once_meV_per_formula_unit": [{"monoclinic": 3.7, "antipolar": -9.6, "tetragonal": 30.2}, {"monoclinic": -7.9, "antipolar": -9.0, "tetragonal": 25.1}], "changes": {"from": "HfO2, stress-free", "the antipolar orthorhombic (Pbca) phase's energy over the polar phase's, in meV per formula unit": {"r²SCAN+rVV10": 13.6, "r²SCAN": 13.2, "PBEsol": 13.3, "LDA": 14.0, "HSE06": 13.2, "methods_agree_on_the_sign": "yes"}, "the tetragonal (P4₂/nmc) phase's energy over the polar phase's, in meV per formula unit": {"r²SCAN+rVV10": -64.6, "r²SCAN": -63.3, "PBEsol": -62.1, "LDA": -62.0, "HSE06": -54.2, "methods_agree_on_the_sign": "yes"}, "the polar phase's gap, in eV": {"r²SCAN+rVV10": -2.75, "r²SCAN": -2.79, "PBEsol": -2.42, "LDA": -2.36, "HSE06": -2.34, "methods_agree_on_the_sign": "yes"}, "the polar phase's last filled and first empty levels, in eV": {"HSE06": [0.04, -2.31]}}, "phases": {"polar orthorhombic (Pca2₁)": {"search": "PET-MAD relaxed 51 starts, of which 51 kept this phase, and r²SCAN+rVV10 refined 2.", "r²SCAN+rVV10": {"a_b_c_A": [5.288, 5.109, 5.132], "volume_per_cation_site_A3": 34.66, "by_element": {"Ce": {"coordination": 6.8, "bond_A": 2.27, "bader_charge_e": 2.41}, "Hf": {"coordination": 6.7, "bond_A": 2.138, "bader_charge_e": 2.73}, "O": {"coordination": 3.4, "bond_A": 2.155, "bader_charge_e": -1.33}}, "mean_anion_shifts_from_fluorite_A": {"tetragonal_along_a": 0.332, "polar_along_c": 0.254, "antipolar_along_c": 0.259}, "rms_shift_from_the_pure_phase_A": 0.13}, "r²SCAN": {"a_b_c_A": [5.305, 5.121, 5.146]}, "PBEsol": {"a_b_c_A": [5.279, 5.106, 5.128]}, "LDA": {"a_b_c_A": [5.229, 5.068, 5.087]}, "gap_eV": {"r²SCAN+rVV10": 2.23, "r²SCAN": 2.19, "PBEsol": 1.96, "LDA": 2.01, "HSE06": 3.8}}, "monoclinic (P2₁/c)": {"search": "PET-MAD relaxed 67 starts, of which 33 kept this phase, and r²SCAN+rVV10 refined 2.", "not_found": "In r²SCAN+rVV10 it distorted past our own limits for counting it as that phase. It ended 0.22 Å rms from the pure monoclinic phase, with 3 atoms over 0.7 Å from its sites, and 27% of the way to the tetragonal phase. That end lies at -10.5 meV per formula unit from the polar phase."}, "antipolar orthorhombic (Pbca)": {"search": "PET-MAD relaxed 51 starts, of which 51 kept this phase, and r²SCAN+rVV10 refined 2.", "r²SCAN+rVV10": {"a_b_c_A": [5.276, 5.091, 5.13], "volume_per_cation_site_A3": 34.45, "by_element": {"Ce": {"coordination": 6.8, "bond_A": 2.268, "bader_charge_e": 2.41}, "Hf": {"coordination": 6.8, "bond_A": 2.141, "bader_charge_e": 2.73}, "O": {"coordination": 3.4, "bond_A": 2.157, "bader_charge_e": -1.33}}}, "r²SCAN": {"a_b_c_A": [5.286, 5.105, 5.146]}, "PBEsol": {"a_b_c_A": [5.268, 5.089, 5.127]}, "LDA": {"a_b_c_A": [5.224, 5.051, 5.085]}, "gap_eV": {"r²SCAN+rVV10": 2.36, "r²SCAN": 2.31, "PBEsol": 2.06, "LDA": 2.11, "HSE06": 3.9}, "last_filled_and_first_empty_levels'_shifts_from_the_polar_phase_eV": {"HSE06": [-0.09, 0.01]}}, "tetragonal (P4₂/nmc)": {"search": "PET-MAD relaxed 83 starts, of which 83 kept this phase, and r²SCAN+rVV10 refined 5.", "r²SCAN+rVV10": {"a_b_c_A": [5.209, 5.145, 5.147], "volume_per_cation_site_A3": 34.48, "by_element": {"Ce": {"coordination": 7.6, "bond_A": 2.311, "bader_charge_e": 2.41}, "Hf": {"coordination": 6.6, "bond_A": 2.135, "bader_charge_e": 2.73}, "O": {"coordination": 3.4, "bond_A": 2.161, "bader_charge_e": -1.34}}, "rms_shift_from_the_pure_phase_A": 0.35, "share_of_Hf_and_Zr_with_eight_bonds_of_those_that_vacancies_allow": 0.23}, "r²SCAN": {"a_b_c_A": [5.226, 5.158, 5.159]}, "PBEsol": {"a_b_c_A": [5.201, 5.14, 5.14]}, "LDA": {"a_b_c_A": [5.154, 5.096, 5.098]}, "gap_eV": {"r²SCAN+rVV10": 2.24, "r²SCAN": 2.22, "PBEsol": 1.99, "LDA": 2.04, "HSE06": 3.75}, "last_filled_and_first_empty_levels'_shifts_from_the_polar_phase_eV": {"HSE06": [-0.06, -0.1]}}, "non-polar orthorhombic (Pbcn)": {"search": "PET-MAD relaxed 51 starts, of which 51 kept this phase, and r²SCAN+rVV10 refined 2.", "not_found": "In r²SCAN+rVV10 it relaxed to a structure nearer to the polar phase. It ended 0.12 Å rms from the pure polar phase, with 0 atoms over 0.7 Å from its sites, and 7% of the way to another variant of it. That end lies at +1.0 meV per formula unit from the polar phase."}}, "r²SCAN+rVV10_structure_of_the_polar_phase": {"cell_A": [[10.576, 0.0, 0.0], [0.0, 10.218, 0.0], [0.0, 0.0, 10.263]], "fractional_positions": {"Ce": "0.0116 0.0001 0.0028; 0.2383 0.5005 0.2563; 0.4891 0.2421 0.2462; 0.5048 0.5039 0.5114; 0.4904 0.7545 0.7583; 0.7404 0.5058 0.2520", "Hf": "0.0152 0.0089 0.4984; 0.9833 0.2414 0.2493; 0.9831 0.2447 0.7493; 0.0166 0.5088 0.9954; 0.0122 0.5119 0.5035; 0.9864 0.7417 0.2513; 0.9838 0.7414 0.7459; 0.2363 0.0087 0.2508; 0.2301 0.0120 0.7475; 0.2639 0.2377 0.9910; 0.2605 0.2382 0.5014; 0.2301 0.5111 0.7498; 0.2656 0.7396 0.0061; 0.2633 0.7502 0.5015; 0.5187 0.0087 0.0015; 0.5155 0.0100 0.4965; 0.4834 0.2384 0.7512; 0.5133 0.5079 0.9939; 0.4867 0.7454 0.2495; 0.7377 0.0050 0.2501; 0.7347 0.0126 0.7454; 0.7658 0.2419 0.9943; 0.7685 0.2376 0.4988; 0.7389 0.5055 0.7523; 0.7654 0.7375 0.9972; 0.7662 0.7462 0.5010", "O": "0.1364 0.1465 0.1277; 0.1139 0.1462 0.3754; 0.1307 0.1461 0.6247; 0.1195 0.1495 0.8691; 0.0578 0.4066 0.1712; 0.1630 0.4022 0.4407; 0.0654 0.4120 0.6821; 0.1814 0.4087 0.9255; 0.1289 0.6496 0.1223; 0.1126 0.6483 0.3808; 0.1308 0.6471 0.6250; 0.1143 0.6429 0.8725; 0.0741 0.9075 0.1930; 0.1826 0.9157 0.4332; 0.0642 0.9113 0.6778; 0.1867 0.9025 0.9201; 0.3778 0.0951 0.1163; 0.3637 0.1047 0.3772; 0.3833 0.1129 0.6208; 0.3665 0.1039 0.8686; 0.3152 0.3361 0.1571; 0.3965 0.3545 0.4057; 0.3234 0.3499 0.6683; 0.4311 0.3382 0.9243; 0.3910 0.6131 0.1221; 0.3645 0.6251 0.3768; 0.3690 0.6144 0.6305; 0.3617 0.6042 0.8801; 0.3159 0.8396 0.1850; 0.4335 0.8467 0.4304; 0.3154 0.8542 0.6718; 0.4288 0.8429 0.9460; 0.6430 0.1332 0.1164; 0.6223 0.1339 0.3764; 0.6346 0.1519 0.6244; 0.6138 0.1408 0.8727; 0.5628 0.4175 0.1645; 0.6597 0.3851 0.4224; 0.5714 0.4078 0.6970; 0.6840 0.4067 0.9308; 0.6308 0.6560 0.1214; 0.6197 0.6519 0.3767; 0.6443 0.6397 0.6271; 0.6227 0.6347 0.8785; 0.5693 0.9131 0.1809; 0.6839 0.9081 0.4262; 0.5710 0.9239 0.6692; 0.6757 0.8998 0.9149; 0.8825 0.1098 0.1298; 0.8683 0.1078 0.3749; 0.8842 0.1083 0.6227; 0.8594 0.1130 0.8679; 0.8161 0.3313 0.1691; 0.9169 0.3538 0.4159; 0.8206 0.3442 0.6699; 0.9318 0.3417 0.9233; 0.8896 0.6142 0.1198; 0.8719 0.6172 0.3812; 0.8845 0.6086 0.6276; 0.8671 0.6014 0.8749; 0.8253 0.8479 0.1669; 0.9309 0.8475 0.4252; 0.8166 0.8449 0.6747; 0.9256 0.8323 0.9166"}}, "notes_on_the_results": {"doubts": ["The cell that is listed as tetragonal is so only on average. It has distorted with the cell's own period, and only 23% of the Hf and Zr that could have eight bonds keep them. An undistorted tetragonal phase would lie higher."]}, "run_times": ["one phase's search with PET-MAD, and its r²SCAN+rVV10 relaxations in our DFT code, 15 runs (96 atoms): 217 to 829 s each on 4 vCPUs (AMD EPYC).", "one phase's search with PET-MAD, and its r²SCAN+rVV10 relaxations in our DFT code, 5 runs (96 atoms): 232 to 469 s each on 8 vCPUs (AMD EPYC).", "tighter r²SCAN+rVV10 relaxations of the phases in our DFT code, 11 runs (96 atoms): 123 to 207 s each on 8 vCPUs (Intel Xeon).", "r²SCAN+rVV10 single points in our DFT code, with a search for lower electronic states and Bader charges (96 atoms): 1,474 s on 8 vCPUs (AMD EPYC).", "the phases, bands and saddle relaxed again in r²SCAN, in our DFT code, with steps from PET-MAD (96 atoms): 3,376 s on 4 vCPUs (AMD EPYC).", "tighter r²SCAN relaxations of the phases in our DFT code (96 atoms): 181 s on 8 vCPUs (AMD EPYC).", "r²SCAN single points in our DFT code, with a search for lower electronic states (96 atoms): 498 s on 8 vCPUs (AMD EPYC).", "the phases, bands and saddle relaxed again in PBEsol, in our DFT code, with steps from PET-MAD (96 atoms): 1,899 s on 4 vCPUs (AMD EPYC).", "tighter PBEsol relaxations of the phases in our DFT code (96 atoms): 160 s on 8 vCPUs (AMD EPYC).", "PBEsol single points in our DFT code, with a search for lower electronic states (96 atoms): 312 s on 8 vCPUs (AMD EPYC).", "the phases, bands and saddle relaxed again in LDA, in our DFT code, with steps from PET-MAD (96 atoms): 3,202 s on 4 vCPUs (AMD EPYC).", "tighter LDA relaxations of the phases in our DFT code (96 atoms): 134 s on 8 vCPUs (AMD EPYC).", "LDA single points in our DFT code, with a search for lower electronic states (96 atoms): 268 s on 8 vCPUs (AMD EPYC).", "HSE06 single points in our DFT code, with a search for lower electronic states (96 atoms): 93 s on one H200.", "r²SCAN+rVV10 single points in our DFT code, with a search for lower electronic states, 2 runs (96 atoms): 207 to 259 s each on 8 vCPUs (AMD EPYC).", "r²SCAN+rVV10 single points in our DFT code, with a search for lower electronic states (96 atoms): 122 s on 16 vCPUs (AMD EPYC).", "HSE06 single points in our DFT code, with a search for lower electronic states (96 atoms): 126 s on one H100."]}